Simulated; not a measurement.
{"formula": "C19H17NS", "space_group": "P-1", "property": "spin–orbit splittings at the band edges", "method": {"name": "r²SCAN with spin–orbit coupling", "program": "dft", "known_error": "In our tests on 11 semiconductors with no atom heavier than tellurium, r²SCAN's split-off energies were typically 5% under the measured ones (in Carrier and Wei, arXiv:cond-mat/0403409), while its gaps are usually too narrow, and its spin splittings have had only one test against measurement (Sakano et al., arXiv:1205.3005)."}, "notes": ["The bands, and so the gap, were made self-consistent with spin–orbit coupling, with no atom moved.", "The crystal has an inversion, which with time reversal keeps every level twofold, so no band's spins are split.", "Coordinates of k are in the reciprocal axes of the conventional cell.", "The remaining notes are on the crystal's structure and ground state.", "In a crystal of molecules, the gap in r²SCAN+rVV10 was typically 35 to 45% narrower than by G₀W₀ in our tests."], "structure": {"cell": {"a": 7.111, "b": 10.383, "c": 10.834, "alpha": 110.22, "beta": 92.97, "gamma": 105.72}, "sites": [["C", "2i", 0.0204, 0.4908, 0.1639], ["C", "2i", 0.0372, 0.3697, 0.0635], ["C", "2i", 0.0919, 0.7661, 0.9579], ["C", "2i", 0.1211, 0.163, 0.7145], ["C", "2i", 0.1223, 0.5218, 0.7532], ["C", "2i", 0.144, 0.384, 0.6508], ["C", "2i", 0.2034, 0.0957, 0.7843], ["C", "2i", 0.2202, 0.3033, 0.7267], ["C", "2i", 0.2326, 0.267, 0.3124], ["C", "2i", 0.2326, 0.7798, 0.8753], ["C", "2i", 0.2466, 0.6588, 0.7726], ["C", "2i", 0.2589, 0.153, 0.2081], ["C", "2i", 0.2888, 0.4184, 0.5564], ["C", "2i", 0.3044, 0.2903, 0.4431], ["C", "2i", 0.3846, 0.1677, 0.8677], ["C", "2i", 0.3965, 0.1938, 0.4612], ["C", "2i", 0.4022, 0.3757, 0.8121], ["C", "2i", 0.414, 0.0823, 0.3503], ["C", "2i", 0.4837, 0.3087, 0.8818], ["H", "2i", 0.0216, 0.8939, 0.3491], ["H", "2i", 0.0625, 0.8198, 0.5404], ["H", "2i", 0.0851, 0.8599, 0.0399], ["H", "2i", 0.1166, 0.5971, 0.1772], ["H", "2i", 0.1483, 0.3811, -0.0002], ["H", "2i", 0.1243, -0.0139, 0.7736], ["H", "2i", 0.1591, 0.3381, 0.2921], ["H", "2i", 0.2067, 0.1357, 0.1057], ["H", "2i", 0.2431, 0.4904, 0.5163], ["H", "2i", 0.3352, 0.8845, 0.8906], ["H", "2i", 0.357, 0.6732, 0.7095], ["H", "2i", 0.3757, 0.6339, 0.0519], ["H", "2i", 0.4357, 0.4774, 0.6166], ["H", "2i", 0.4515, 0.115, 0.9198], ["H", "2i", 0.4578, 0.2064, 0.5598], ["H", "2i", 0.4807, 0.4861, 0.8251], ["H", "2i", 0.4866, 0.0067, 0.3624], ["N", "2i", 0.3482, 0.0612, 0.225], ["S", "2i", 0.107, 0.7126, 0.4465]], "relaxed_in": "r²SCAN+rVV10", "starting_structure": "a measured one from the Crystallography Open Database"}, "values": {"r²SCAN_gap_without_the_coupling_eV": 3.86, "r²SCAN_gap_with_the_coupling_eV": 3.86, "valence_top_at": "zone-boundary point k = (0, 0.5, 0)", "conduction_bottom_at": "zone-boundary point k = (0.5, 0, 0)", "valence_spin_splitting_meV": 0, "valence_spin_splitting_coefficient_α_eV_Å": 0, "conduction_spin_splitting_meV": 0, "conduction_spin_splitting_coefficient_α_eV_Å": 0}, "ground_state": {"method": "r²SCAN+rVV10", "program": "dft", "energy_above_hull_meV_per_atom": 174, "magnetic_order": "none"}, "notes_on_the_results": {"notes": ["Without the coupling, the conduction edge at the zone-boundary point k = (0.5, 0, 0) has three levels within 206 meV. With it, the second pair of levels there lies 102 meV higher than the first, and the third 206 meV higher. The closest fit to one threefold level has a split-off energy of under 1 meV. That doesn't count as a value, since unrelated levels can fit so small an energy by chance.", "Without the coupling, the valence edge isn't a threefold level that lies clear of the other bands, so it gets no split-off energy.", "The remaining notes are on the crystal's structure and ground state.", "Its volume ends 6% smaller than in the measured structure from which it began. The calculation leaves out thermal and zero-point expansion."]}, "run_times": {"this_property": ["r²SCAN single point, 2 runs (76 atoms): 11 s (16 k-points) and 40 s (60 k-points) on 16 vCPUs (Intel Xeon).", "r²SCAN single point with band energies, 3 runs (76 atoms, 16 k-points): from 20 s (bands at 65 k-points) to 42 s (bands at 30 k-points) on 16 vCPUs, summing to 98 s.", "r²SCAN+SOC single point with band energies (76 atoms, 16 k-points, with a search for the band edges over many further k-points): 77 s on 16 vCPUs (Intel Xeon).", "Together these used 60 vCPU-minutes."]}}